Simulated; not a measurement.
{"series": "Ions by the loss of Cl from SiCl2X, in the gas", "what_changes": "the ligand X", "about": "These values are gathered from the members' own records, and the series may have further members that aren't given here. A pair of members is compared in the methods that have both. The methods disagree on it if two put it in opposite orders, each by more than any stated margin, and it's otherwise too close to tell if one is within that margin. Signs are counted likewise. A percentage is null where the mean size is within the margin. Agreement between methods doesn't show that they're right.", "quantities": [{"quantity": "the threshold at 0 K of dissociative attachment, with the electron on what is lost, in eV", "methods_and_checks": ["A threshold is the least energy that an electron has to bring for the parts at rest, with no barrier or resonance calculated, and a negative one means that the step gives out energy. Single points in PySCF, in a triple-zeta basis with diffuse functions (quadruple zeta for CCSD(T)), on ωB97X-D3(BJ) structures, with a shared spin–orbit shift and, unless the value is vertical, zero-point energy. A member may never have been made. Each ion has the lowest form that any start reached. Other isomers weren't searched for, and may lie lower. Thresholds of attachment aren't checked against measurements."], "members": [{"member": "e⁻ + SiCpCl2 → SiCpCl + Cl⁻ (X = Cp)", "ωB97M-V": -1.17, "PBE0-D3(BJ)": -0.9, "r²SCAN-D4": -0.81, "B2GP-PLYP-D3(BJ)": -0.98, "CCSD(T)": -0.97}, {"member": "e⁻ + SiHCl2 → SiHCl + Cl⁻ (X = H)", "ωB97M-V": -0.34, "PBE0-D3(BJ)": 0.01, "r²SCAN-D4": 0.11, "B2GP-PLYP-D3(BJ)": -0.14, "CCSD(T)": -0.24}, {"member": "e⁻ + SiMeCl2 → SiMeCl + Cl⁻ (X = Me)", "ωB97M-V": -0.34, "PBE0-D3(BJ)": 0.01, "r²SCAN-D4": 0.11, "B2GP-PLYP-D3(BJ)": -0.14, "CCSD(T)": -0.23}, {"member": "e⁻ + SiEtCl2 → SiEtCl + Cl⁻ (X = Et)", "ωB97M-V": -0.3, "PBE0-D3(BJ)": 0.04, "r²SCAN-D4": 0.14, "B2GP-PLYP-D3(BJ)": -0.1, "CCSD(T)": -0.2}, {"member": "e⁻ + Si(nPr)Cl2 → Si(nPr)Cl + Cl⁻ (X = nPr, propyl)", "ωB97M-V": -0.3, "PBE0-D3(BJ)": 0.05, "r²SCAN-D4": 0.15, "B2GP-PLYP-D3(BJ)": -0.1, "CCSD(T)": -0.18}, {"member": "e⁻ + Si(iPr)Cl2 → Si(iPr)Cl + Cl⁻ (X = iPr, isopropyl)", "ωB97M-V": -0.27, "PBE0-D3(BJ)": 0.07, "r²SCAN-D4": 0.17, "B2GP-PLYP-D3(BJ)": -0.08, "CCSD(T)": -0.17}, {"member": "e⁻ + Si(nBu)Cl2 → Si(nBu)Cl + Cl⁻ (X = nBu, butyl)", "ωB97M-V": -0.32, "PBE0-D3(BJ)": 0.0, "r²SCAN-D4": 0.09, "B2GP-PLYP-D3(BJ)": -0.12, "CCSD(T)": -0.21}, {"member": "e⁻ + Si(iBu)Cl2 → Si(iBu)Cl + Cl⁻ (X = iBu, isobutyl)", "ωB97M-V": -0.29, "PBE0-D3(BJ)": 0.06, "r²SCAN-D4": 0.15, "B2GP-PLYP-D3(BJ)": -0.09, "CCSD(T)": -0.19}, {"member": "e⁻ + Si(tBu)Cl2 → Si(tBu)Cl + Cl⁻ (X = tBu, tert-butyl)", "ωB97M-V": -0.24, "PBE0-D3(BJ)": 0.09, "r²SCAN-D4": 0.19, "B2GP-PLYP-D3(BJ)": -0.05, "CCSD(T)": -0.14}, {"member": "e⁻ + Si(CF3)Cl2 → Si(CF3)Cl + Cl⁻ (X = CF3, trifluoromethyl)", "ωB97M-V": -0.47, "PBE0-D3(BJ)": -0.11, "r²SCAN-D4": 0.0, "B2GP-PLYP-D3(BJ)": -0.28, "CCSD(T)": -0.37}, {"member": "e⁻ + Si(vinyl)Cl2 → Si(vinyl)Cl + Cl⁻ (X = vinyl, vinyl)", "ωB97M-V": -0.47, "PBE0-D3(BJ)": -0.12, "r²SCAN-D4": -0.02, "B2GP-PLYP-D3(BJ)": -0.28, "CCSD(T)": -0.35}, {"member": "e⁻ + SiPhCl2 → SiPhCl + Cl⁻ (X = Ph)", "ωB97M-V": -0.45, "PBE0-D3(BJ)": -0.11, "r²SCAN-D4": -0.02, "B2GP-PLYP-D3(BJ)": -0.28, "CCSD(T)": -0.34}, {"member": "e⁻ + Si(SiH3)Cl2 → Si(SiH3)Cl + Cl⁻ (X = SiH3, silyl)", "ωB97M-V": -0.11, "PBE0-D3(BJ)": 0.21, "r²SCAN-D4": 0.3, "B2GP-PLYP-D3(BJ)": 0.08, "CCSD(T)": -0.03}, {"member": "e⁻ + Si(SiMe3)Cl2 → Si(SiMe3)Cl + Cl⁻ (X = SiMe3, trimethylsilyl)", "ωB97M-V": 0.09, "PBE0-D3(BJ)": 0.4, "r²SCAN-D4": 0.49, "B2GP-PLYP-D3(BJ)": 0.25, "CCSD(T)": 0.13}, {"member": "e⁻ + Si(SiCl3)Cl2 → Si(SiCl3)Cl + Cl⁻ (X = SiCl3, trichlorosilyl)", "ωB97M-V": -0.24, "PBE0-D3(BJ)": 0.09, "r²SCAN-D4": 0.18, "B2GP-PLYP-D3(BJ)": -0.05, "CCSD(T)": -0.14}, {"member": "e⁻ + SiFCl2 → SiFCl + Cl⁻ (X = F)", "ωB97M-V": -0.98, "PBE0-D3(BJ)": -0.61, "r²SCAN-D4": -0.49, "B2GP-PLYP-D3(BJ)": -0.76, "CCSD(T)": -0.83}, {"member": "e⁻ + SiCl3 → SiCl2 + Cl⁻ (X = Cl)", "ωB97M-V": -0.88, "PBE0-D3(BJ)": -0.53, "r²SCAN-D4": -0.43, "B2GP-PLYP-D3(BJ)": -0.67, "CCSD(T)": -0.75}, {"member": "e⁻ + SiCl2Br → SiClBr + Cl⁻ (X = Br)", "ωB97M-V": -0.85, "PBE0-D3(BJ)": -0.52, "r²SCAN-D4": -0.43, "B2GP-PLYP-D3(BJ)": -0.66, "CCSD(T)": -0.73}, {"member": "e⁻ + SiCl2I → SiClI + Cl⁻ (X = I)", "ωB97M-V": -0.78, "PBE0-D3(BJ)": -0.47, "r²SCAN-D4": -0.4, "B2GP-PLYP-D3(BJ)": -0.6, "CCSD(T)": -0.68}, {"member": "e⁻ + SiCl2(NCO) → SiCl(NCO) + Cl⁻ (X = NCO, isocyanato)", "ωB97M-V": -0.84, "PBE0-D3(BJ)": -0.48, "r²SCAN-D4": -0.39, "B2GP-PLYP-D3(BJ)": -0.63, "CCSD(T)": -0.7}, {"member": "e⁻ + SiCl2(NH2) → SiCl(NH2) + Cl⁻ (X = NH2, amido)", "ωB97M-V": -1.0, "PBE0-D3(BJ)": -0.66, "r²SCAN-D4": -0.57, "B2GP-PLYP-D3(BJ)": -0.81, "CCSD(T)": -0.88}, {"member": "e⁻ + SiCl2(NHtBu) → SiCl(NHtBu) + Cl⁻ (X = NHtBu, tert-butylamido)", "ωB97M-V": -1.0, "PBE0-D3(BJ)": -0.67, "r²SCAN-D4": -0.6, "B2GP-PLYP-D3(BJ)": -0.82, "CCSD(T)": -0.9}, {"member": "e⁻ + SiCl2(NMe2) → SiCl(NMe2) + Cl⁻ (X = NMe2, dimethylamido)", "ωB97M-V": -1.01, "PBE0-D3(BJ)": -0.69, "r²SCAN-D4": -0.62, "B2GP-PLYP-D3(BJ)": -0.84, "CCSD(T)": -0.92}, {"member": "e⁻ + SiCl2(NEtMe) → SiCl(NEtMe) + Cl⁻ (X = NEtMe, ethylmethylamido)", "ωB97M-V": -1.0, "PBE0-D3(BJ)": -0.67, "r²SCAN-D4": -0.6, "B2GP-PLYP-D3(BJ)": -0.83, "CCSD(T)": -0.91}, {"member": "e⁻ + SiCl2(NEt2) → SiCl(NEt2) + Cl⁻ (X = NEt2, diethylamido)", "ωB97M-V": -0.99, "PBE0-D3(BJ)": -0.67, "r²SCAN-D4": -0.6, "B2GP-PLYP-D3(BJ)": -0.83, "CCSD(T)": -0.91}, {"member": "e⁻ + SiCl2(NiPr2) → SiCl(NiPr2) + Cl⁻ (X = NiPr2, diisopropylamido)", "ωB97M-V": -0.96, "PBE0-D3(BJ)": -0.65, "r²SCAN-D4": -0.58, "B2GP-PLYP-D3(BJ)": -0.8}, {"member": "e⁻ + SiCl2(OH) → SiCl(OH) + Cl⁻ (X = OH, hydroxo)", "ωB97M-V": -1.02, "PBE0-D3(BJ)": -0.65, "r²SCAN-D4": -0.54, "B2GP-PLYP-D3(BJ)": -0.81, "CCSD(T)": -0.87}, {"member": "e⁻ + SiCl2(OMe) → SiCl(OMe) + Cl⁻ (X = OMe, methoxo)", "ωB97M-V": -1.03, "PBE0-D3(BJ)": -0.67, "r²SCAN-D4": -0.57, "B2GP-PLYP-D3(BJ)": -0.82, "CCSD(T)": -0.89}, {"member": "e⁻ + SiCl2(OEt) → SiCl(OEt) + Cl⁻ (X = OEt, ethoxo)", "ωB97M-V": -1.03, "PBE0-D3(BJ)": -0.67, "r²SCAN-D4": -0.57, "B2GP-PLYP-D3(BJ)": -0.83, "CCSD(T)": -0.9}, {"member": "e⁻ + SiCl2(OiPr) → SiCl(OiPr) + Cl⁻ (X = OiPr, isopropoxo)", "ωB97M-V": -1.02, "PBE0-D3(BJ)": -0.66, "r²SCAN-D4": -0.56, "B2GP-PLYP-D3(BJ)": -0.82, "CCSD(T)": -0.88}, {"member": "e⁻ + SiCl2(OtBu) → SiCl(OtBu) + Cl⁻ (X = OtBu, tert-butoxo)", "ωB97M-V": -0.97, "PBE0-D3(BJ)": -0.61, "r²SCAN-D4": -0.51, "B2GP-PLYP-D3(BJ)": -0.77, "CCSD(T)": -0.84}, {"member": "e⁻ + SiCl2(OSiH3) → SiCl(OSiH3) + Cl⁻ (X = OSiH3, siloxo)", "ωB97M-V": -0.96, "PBE0-D3(BJ)": -0.59, "r²SCAN-D4": -0.48, "B2GP-PLYP-D3(BJ)": -0.74, "CCSD(T)": -0.81}, {"member": "e⁻ + SiCl2(OSiMe3) → SiCl(OSiMe3) + Cl⁻ (X = OSiMe3, trimethylsiloxo)", "ωB97M-V": -0.94, "PBE0-D3(BJ)": -0.57, "r²SCAN-D4": -0.47, "B2GP-PLYP-D3(BJ)": -0.72, "CCSD(T)": -0.79}, {"member": "e⁻ + SiCl2(SH) → SiCl(SH) + Cl⁻ (X = SH, sulfanyl)", "ωB97M-V": -0.88, "PBE0-D3(BJ)": -0.55, "r²SCAN-D4": -0.48, "B2GP-PLYP-D3(BJ)": -0.69, "CCSD(T)": -0.77}, {"member": "e⁻ + SiCl2(SMe) → SiCl(SMe) + Cl⁻ (X = SMe, methanethiolato)", "ωB97M-V": -0.86, "PBE0-D3(BJ)": -0.55, "r²SCAN-D4": -0.48, "B2GP-PLYP-D3(BJ)": -0.68, "CCSD(T)": -0.76}], "agreement": {"margin": 0.05, "all methods": {"on_each_member's_sign": {"agree": 22, "disagree": 10, "too_close_to_tell": 3}, "on_each_pair's_order": {"agree": 460, "disagree": 0, "too_close_to_tell": 135}}, "PBE0-D3(BJ) against ωB97M-V": {"on_each_member's_sign": {"agree": 25, "disagree": 5, "too_close_to_tell": 5}, "on_each_pair's_order": {"agree": 469, "disagree": 0, "too_close_to_tell": 126}, "mean_difference": 0.339, "mean_absolute_difference_as_percent_of_the_mean_size": 48.6, "mean_absolute_difference_in_changes_between_members_as_percent_of_their_mean_size": 6.5}, "r²SCAN-D4 against ωB97M-V": {"on_each_member's_sign": {"agree": 22, "disagree": 10, "too_close_to_tell": 3}, "on_each_pair's_order": {"agree": 462, "disagree": 0, "too_close_to_tell": 133}, "mean_difference": 0.431, "mean_absolute_difference_as_percent_of_the_mean_size": 61.8, "mean_absolute_difference_in_changes_between_members_as_percent_of_their_mean_size": 9.9}, "B2GP-PLYP-D3(BJ) against ωB97M-V": {"on_each_member's_sign": {"agree": 32, "disagree": 1, "too_close_to_tell": 2}, "on_each_pair's_order": {"agree": 471, "disagree": 0, "too_close_to_tell": 124}, "mean_difference": 0.192, "mean_absolute_difference_as_percent_of_the_mean_size": 27.6, "mean_absolute_difference_in_changes_between_members_as_percent_of_their_mean_size": 4.7}, "CCSD(T) against ωB97M-V": {"on_each_member's_sign": {"agree": 33, "disagree": 0, "too_close_to_tell": 1}, "on_each_pair's_order": {"agree": 449, "disagree": 0, "too_close_to_tell": 112}, "mean_difference": 0.115, "mean_absolute_difference_as_percent_of_the_mean_size": 16.7, "mean_absolute_difference_in_changes_between_members_as_percent_of_their_mean_size": 7.7}}}, {"quantity": "the threshold at 0 K of dissociative ionisation, in eV", "methods_and_checks": ["A threshold is the least energy that an electron has to bring for the parts at rest, with no barrier or resonance calculated, and a negative one means that the step gives out energy. Single points in PySCF, in a triple-zeta basis with diffuse functions (quadruple zeta for CCSD(T)), on ωB97X-D3(BJ) structures, with a shared spin–orbit shift and, unless the value is vertical, zero-point energy. A member may never have been made. Each ion has the lowest form that any start reached. Other isomers weren't searched for, and may lie lower. The check that follows covers only the members that are marked as within it. On 16 measured thresholds of dissociative ionisation (of halomethanes, three hydrides and three carbonyls), ωB97M-V is off by a mean of 0.25 eV (2.1%), which passes the limit of 3% that was set beforehand, as do its trends."], "members": [{"member": "e⁻ + SiCpCl2 → SiCpCl⁺ + Cl + 2 e⁻ (X = Cp)", "ωB97M-V": 10.51, "PBE0-D3(BJ)": 10.53, "r²SCAN-D4": 10.62, "B2GP-PLYP-D3(BJ)": 10.64, "CCSD(T)": 10.7}, {"member": "e⁻ + SiHCl2 → SiHCl⁺ + Cl + 2 e⁻ (X = H)", "ωB97M-V": 12.38, "PBE0-D3(BJ)": 12.52, "r²SCAN-D4": 12.58, "B2GP-PLYP-D3(BJ)": 12.38, "CCSD(T)": 12.46}, {"member": "e⁻ + SiMeCl2 → SiMeCl⁺ + Cl + 2 e⁻ (X = Me)", "ωB97M-V": 11.81, "PBE0-D3(BJ)": 11.93, "r²SCAN-D4": 11.97, "B2GP-PLYP-D3(BJ)": 11.83, "CCSD(T)": 11.92}, {"member": "e⁻ + SiEtCl2 → SiEtCl⁺ + Cl + 2 e⁻ (X = Et)", "ωB97M-V": 11.66, "PBE0-D3(BJ)": 11.75, "r²SCAN-D4": 11.79, "B2GP-PLYP-D3(BJ)": 11.67, "CCSD(T)": 11.76}, {"member": "e⁻ + Si(nPr)Cl2 → Si(nPr)Cl⁺ + Cl + 2 e⁻ (X = nPr, propyl)", "ωB97M-V": 11.47, "PBE0-D3(BJ)": 11.52, "r²SCAN-D4": 11.58, "B2GP-PLYP-D3(BJ)": 11.51, "CCSD(T)": 11.61}, {"member": "e⁻ + Si(iPr)Cl2 → Si(iPr)Cl⁺ + Cl + 2 e⁻ (X = iPr, isopropyl)", "ωB97M-V": 11.48, "PBE0-D3(BJ)": 11.57, "r²SCAN-D4": 11.61, "B2GP-PLYP-D3(BJ)": 11.5, "CCSD(T)": 11.61}, {"member": "e⁻ + Si(nBu)Cl2 → Si(nBu)Cl⁺ + Cl + 2 e⁻ (X = nBu, butyl)", "ωB97M-V": 11.24, "PBE0-D3(BJ)": 11.21, "r²SCAN-D4": 11.24, "B2GP-PLYP-D3(BJ)": 11.24, "CCSD(T)": 11.34}, {"member": "e⁻ + Si(iBu)Cl2 → Si(iBu)Cl⁺ + Cl + 2 e⁻ (X = iBu, isobutyl)", "ωB97M-V": 11.4, "PBE0-D3(BJ)": 11.42, "r²SCAN-D4": 11.48, "B2GP-PLYP-D3(BJ)": 11.44, "CCSD(T)": 11.53}, {"member": "e⁻ + Si(tBu)Cl2 → Si(tBu)Cl⁺ + Cl + 2 e⁻ (X = tBu, tert-butyl)", "ωB97M-V": 11.35, "PBE0-D3(BJ)": 11.42, "r²SCAN-D4": 11.47, "B2GP-PLYP-D3(BJ)": 11.38, "CCSD(T)": 11.49}, {"member": "e⁻ + Si(CF3)Cl2 → Si(CF3)Cl⁺ + Cl + 2 e⁻ (X = CF3, trifluoromethyl)", "ωB97M-V": 12.63, "PBE0-D3(BJ)": 12.71, "r²SCAN-D4": 12.75, "B2GP-PLYP-D3(BJ)": 12.7, "CCSD(T)": 12.78}, {"member": "e⁻ + Si(vinyl)Cl2 → Si(vinyl)Cl⁺ + Cl + 2 e⁻ (X = vinyl, vinyl)", "ωB97M-V": 11.66, "PBE0-D3(BJ)": 11.75, "r²SCAN-D4": 11.79, "B2GP-PLYP-D3(BJ)": 11.65, "CCSD(T)": 11.76}, {"member": "e⁻ + SiPhCl2 → SiPhCl⁺ + Cl + 2 e⁻ (X = Ph)", "ωB97M-V": 11.39, "PBE0-D3(BJ)": 11.43, "r²SCAN-D4": 11.44, "B2GP-PLYP-D3(BJ)": 11.33, "CCSD(T)": 11.46}, {"member": "e⁻ + Si(SiH3)Cl2 → Si(SiH3)Cl⁺ + Cl + 2 e⁻ (X = SiH3, silyl)", "ωB97M-V": 11.61, "PBE0-D3(BJ)": 11.76, "r²SCAN-D4": 11.83, "B2GP-PLYP-D3(BJ)": 11.62, "CCSD(T)": 11.69}, {"member": "e⁻ + Si(SiMe3)Cl2 → Si(SiMe3)Cl⁺ + Cl + 2 e⁻ (X = SiMe3, trimethylsilyl)", "ωB97M-V": 11.0, "PBE0-D3(BJ)": 11.12, "r²SCAN-D4": 11.18, "B2GP-PLYP-D3(BJ)": 11.03, "CCSD(T)": 11.11}, {"member": "e⁻ + Si(SiCl3)Cl2 → Si(SiCl3)Cl⁺ + Cl + 2 e⁻ (X = SiCl3, trichlorosilyl)", "ωB97M-V": 11.83, "PBE0-D3(BJ)": 11.96, "r²SCAN-D4": 12.0, "B2GP-PLYP-D3(BJ)": 11.86, "CCSD(T)": 11.92}, {"member": "e⁻ + SiFCl2 → SiFCl⁺ + Cl + 2 e⁻ (X = F)", "ωB97M-V": 12.73, "PBE0-D3(BJ)": 12.87, "r²SCAN-D4": 12.89, "B2GP-PLYP-D3(BJ)": 12.74, "CCSD(T)": 12.81}, {"member": "e⁻ + SiCl3 → SiCl2⁺ + Cl + 2 e⁻ (X = Cl)", "ωB97M-V": 12.33, "PBE0-D3(BJ)": 12.45, "r²SCAN-D4": 12.47, "B2GP-PLYP-D3(BJ)": 12.33, "CCSD(T)": 12.4}, {"member": "e⁻ + SiCl2Br → SiClBr⁺ + Cl + 2 e⁻ (X = Br)", "ωB97M-V": 12.17, "PBE0-D3(BJ)": 12.27, "r²SCAN-D4": 12.29, "B2GP-PLYP-D3(BJ)": 12.16, "CCSD(T)": 12.22}, {"member": "e⁻ + SiCl2I → SiClI⁺ + Cl + 2 e⁻ (X = I)", "ωB97M-V": 11.93, "PBE0-D3(BJ)": 12.01, "r²SCAN-D4": 12.02, "B2GP-PLYP-D3(BJ)": 11.89, "CCSD(T)": 11.93}, {"member": "e⁻ + SiCl2(NCO) → SiCl(NCO)⁺ + Cl + 2 e⁻ (X = NCO, isocyanato)", "ωB97M-V": 12.11, "PBE0-D3(BJ)": 12.24, "r²SCAN-D4": 12.25, "B2GP-PLYP-D3(BJ)": 12.13, "CCSD(T)": 12.19}, {"member": "e⁻ + SiCl2(NH2) → SiCl(NH2)⁺ + Cl + 2 e⁻ (X = NH2, amido)", "ωB97M-V": 11.6, "PBE0-D3(BJ)": 11.69, "r²SCAN-D4": 11.71, "B2GP-PLYP-D3(BJ)": 11.57, "CCSD(T)": 11.65}, {"member": "e⁻ + SiCl2(NHtBu) → SiCl(NHtBu)⁺ + Cl + 2 e⁻ (X = NHtBu, tert-butylamido)", "ωB97M-V": 11.08, "PBE0-D3(BJ)": 11.11, "r²SCAN-D4": 11.12, "B2GP-PLYP-D3(BJ)": 11.04, "CCSD(T)": 11.12}, {"member": "e⁻ + SiCl2(NMe2) → SiCl(NMe2)⁺ + Cl + 2 e⁻ (X = NMe2, dimethylamido)", "ωB97M-V": 11.22, "PBE0-D3(BJ)": 11.27, "r²SCAN-D4": 11.27, "B2GP-PLYP-D3(BJ)": 11.14, "CCSD(T)": 11.2}, {"member": "e⁻ + SiCl2(NEtMe) → SiCl(NEtMe)⁺ + Cl + 2 e⁻ (X = NEtMe, ethylmethylamido)", "ωB97M-V": 11.06, "PBE0-D3(BJ)": 11.08, "r²SCAN-D4": 11.08, "B2GP-PLYP-D3(BJ)": 11.0, "CCSD(T)": 11.08}, {"member": "e⁻ + SiCl2(NEt2) → SiCl(NEt2)⁺ + Cl + 2 e⁻ (X = NEt2, diethylamido)", "ωB97M-V": 10.99, "PBE0-D3(BJ)": 11.0, "r²SCAN-D4": 11.0, "B2GP-PLYP-D3(BJ)": 10.93, "CCSD(T)": 11.01}, {"member": "e⁻ + SiCl2(OH) → SiCl(OH)⁺ + Cl + 2 e⁻ (X = OH, hydroxo)", "ωB97M-V": 12.01, "PBE0-D3(BJ)": 12.14, "r²SCAN-D4": 12.15, "B2GP-PLYP-D3(BJ)": 12.01, "CCSD(T)": 12.09}, {"member": "e⁻ + SiCl2(OMe) → SiCl(OMe)⁺ + Cl + 2 e⁻ (X = OMe, methoxo)", "ωB97M-V": 11.72, "PBE0-D3(BJ)": 11.83, "r²SCAN-D4": 11.84, "B2GP-PLYP-D3(BJ)": 11.69, "CCSD(T)": 11.79}, {"member": "e⁻ + SiCl2(OEt) → SiCl(OEt)⁺ + Cl + 2 e⁻ (X = OEt, ethoxo)", "ωB97M-V": 11.58, "PBE0-D3(BJ)": 11.68, "r²SCAN-D4": 11.69, "B2GP-PLYP-D3(BJ)": 11.56, "CCSD(T)": 11.65}, {"member": "e⁻ + SiCl2(OiPr) → SiCl(OiPr)⁺ + Cl + 2 e⁻ (X = OiPr, isopropoxo)", "ωB97M-V": 11.49, "PBE0-D3(BJ)": 11.58, "r²SCAN-D4": 11.58, "B2GP-PLYP-D3(BJ)": 11.47, "CCSD(T)": 11.57}, {"member": "e⁻ + SiCl2(OtBu) → SiCl(OtBu)⁺ + Cl + 2 e⁻ (X = OtBu, tert-butoxo)", "ωB97M-V": 11.37, "PBE0-D3(BJ)": 11.45, "r²SCAN-D4": 11.44, "B2GP-PLYP-D3(BJ)": 11.34, "CCSD(T)": 11.44}, {"member": "e⁻ + SiCl2(OSiH3) → SiCl(OSiH3)⁺ + Cl + 2 e⁻ (X = OSiH3, siloxo)", "ωB97M-V": 11.76, "PBE0-D3(BJ)": 11.87, "r²SCAN-D4": 11.91, "B2GP-PLYP-D3(BJ)": 11.74, "CCSD(T)": 11.83}, {"member": "e⁻ + SiCl2(OSiMe3) → SiCl(OSiMe3)⁺ + Cl + 2 e⁻ (X = OSiMe3, trimethylsiloxo)", "ωB97M-V": 11.4, "PBE0-D3(BJ)": 11.49, "r²SCAN-D4": 11.51, "B2GP-PLYP-D3(BJ)": 11.4, "CCSD(T)": 11.5}, {"member": "e⁻ + SiCl2(SH) → SiCl(SH)⁺ + Cl + 2 e⁻ (X = SH, sulfanyl)", "ωB97M-V": 11.8, "PBE0-D3(BJ)": 11.9, "r²SCAN-D4": 11.92, "B2GP-PLYP-D3(BJ)": 11.79, "CCSD(T)": 11.85}, {"member": "e⁻ + SiCl2(SMe) → SiCl(SMe)⁺ + Cl + 2 e⁻ (X = SMe, methanethiolato)", "ωB97M-V": 11.52, "PBE0-D3(BJ)": 11.59, "r²SCAN-D4": 11.59, "B2GP-PLYP-D3(BJ)": 11.49, "CCSD(T)": 11.56}], "agreement": {"margin": 0.05, "all methods": {"on_each_member's_sign": {"agree": 34, "disagree": 0}, "on_each_pair's_order": {"agree": 513, "disagree": 3, "too_close_to_tell": 45}}, "PBE0-D3(BJ) against ωB97M-V": {"on_each_member's_sign": {"agree": 34, "disagree": 0}, "on_each_pair's_order": {"agree": 524, "disagree": 0, "too_close_to_tell": 37}, "mean_difference": 0.0832, "mean_absolute_difference_as_percent_of_the_mean_size": 0.7, "mean_absolute_difference_in_changes_between_members_as_percent_of_their_mean_size": 9.1}, "r²SCAN-D4 against ωB97M-V": {"on_each_member's_sign": {"agree": 34, "disagree": 0}, "on_each_pair's_order": {"agree": 521, "disagree": 2, "too_close_to_tell": 38}, "mean_difference": 0.111, "mean_absolute_difference_as_percent_of_the_mean_size": 1.0, "mean_absolute_difference_in_changes_between_members_as_percent_of_their_mean_size": 10.8}, "B2GP-PLYP-D3(BJ) against ωB97M-V": {"on_each_member's_sign": {"agree": 34, "disagree": 0}, "on_each_pair's_order": {"agree": 519, "disagree": 0, "too_close_to_tell": 42}, "mean_difference": -0.00265, "mean_absolute_difference_as_percent_of_the_mean_size": 0.3, "mean_absolute_difference_in_changes_between_members_as_percent_of_their_mean_size": 8.3}, "CCSD(T) against ωB97M-V": {"on_each_member's_sign": {"agree": 34, "disagree": 0}, "on_each_pair's_order": {"agree": 515, "disagree": 0, "too_close_to_tell": 46}, "mean_difference": 0.0806, "mean_absolute_difference_as_percent_of_the_mean_size": 0.7, "mean_absolute_difference_in_changes_between_members_as_percent_of_their_mean_size": 9.1}}}, {"quantity": "the threshold at 0 K of dissociative attachment, with the electron on what remains, in eV", "methods_and_checks": ["A threshold is the least energy that an electron has to bring for the parts at rest, with no barrier or resonance calculated, and a negative one means that the step gives out energy. Single points in PySCF, in a triple-zeta basis with diffuse functions (quadruple zeta for CCSD(T)), on ωB97X-D3(BJ) structures, with a shared spin–orbit shift and, unless the value is vertical, zero-point energy. A member may never have been made. Each ion has the lowest form that any start reached. Other isomers weren't searched for, and may lie lower. Thresholds of attachment aren't checked against measurements."], "members": [{"member": "e⁻ + SiCpCl2 → SiCpCl⁻ (rearranged) + Cl (X = Cp)", "note": "SiCpCl⁻ has 2 stretched or broken Si–C bonds (2.73, 3.47 Å). So this value isn't comparable with an intact ion's.", "ωB97M-V": 2.02, "PBE0-D3(BJ)": 2.05, "r²SCAN-D4": 2.1, "B2GP-PLYP-D3(BJ)": 2.03, "CCSD(T)": 2.0}, {"member": "e⁻ + SiHCl2 → SiHCl⁻ + Cl (X = H)", "ωB97M-V": 2.2, "PBE0-D3(BJ)": 2.24, "r²SCAN-D4": 2.31, "B2GP-PLYP-D3(BJ)": 2.25, "CCSD(T)": 2.15}, {"member": "e⁻ + SiMeCl2 → SiMeCl⁻ + Cl (X = Me)", "ωB97M-V": 2.53, "PBE0-D3(BJ)": 2.59, "r²SCAN-D4": 2.66, "B2GP-PLYP-D3(BJ)": 2.56, "CCSD(T)": 2.46}, {"member": "e⁻ + SiEtCl2 → SiEtCl⁻ + Cl (X = Et)", "ωB97M-V": 2.5, "PBE0-D3(BJ)": 2.56, "r²SCAN-D4": 2.62, "B2GP-PLYP-D3(BJ)": 2.54, "CCSD(T)": 2.43}, {"member": "e⁻ + Si(nPr)Cl2 → Si(nPr)Cl⁻ + Cl (X = nPr, propyl)", "ωB97M-V": 2.47, "PBE0-D3(BJ)": 2.54, "r²SCAN-D4": 2.59, "B2GP-PLYP-D3(BJ)": 2.5, "CCSD(T)": 2.41}, {"member": "e⁻ + Si(iPr)Cl2 → Si(iPr)Cl⁻ + Cl (X = iPr, isopropyl)", "ωB97M-V": 2.48, "PBE0-D3(BJ)": 2.54, "r²SCAN-D4": 2.59, "B2GP-PLYP-D3(BJ)": 2.5, "CCSD(T)": 2.41}, {"member": "e⁻ + Si(nBu)Cl2 → Si(nBu)Cl⁻ + Cl (X = nBu, butyl)", "ωB97M-V": 2.5, "PBE0-D3(BJ)": 2.56, "r²SCAN-D4": 2.62, "B2GP-PLYP-D3(BJ)": 2.53, "CCSD(T)": 2.42}, {"member": "e⁻ + Si(iBu)Cl2 → Si(iBu)Cl⁻ + Cl (X = iBu, isobutyl)", "ωB97M-V": 2.47, "PBE0-D3(BJ)": 2.54, "r²SCAN-D4": 2.59, "B2GP-PLYP-D3(BJ)": 2.51, "CCSD(T)": 2.4}, {"member": "e⁻ + Si(tBu)Cl2 → Si(tBu)Cl⁻ + Cl (X = tBu, tert-butyl)", "ωB97M-V": 2.45, "PBE0-D3(BJ)": 2.51, "r²SCAN-D4": 2.56, "B2GP-PLYP-D3(BJ)": 2.48, "CCSD(T)": 2.37}, {"member": "e⁻ + Si(CF3)Cl2 → Si(CF3)Cl⁻ + Cl (X = CF3, trifluoromethyl)", "ωB97M-V": 1.46, "PBE0-D3(BJ)": 1.55, "r²SCAN-D4": 1.62, "B2GP-PLYP-D3(BJ)": 1.48, "CCSD(T)": 1.4}, {"member": "e⁻ + Si(vinyl)Cl2 → Si(vinyl)Cl⁻ + Cl (X = vinyl, vinyl)", "ωB97M-V": 2.11, "PBE0-D3(BJ)": 2.15, "r²SCAN-D4": 2.18, "B2GP-PLYP-D3(BJ)": 2.17, "CCSD(T)": 2.07}, {"member": "e⁻ + SiPhCl2 → SiPhCl⁻ + Cl (X = Ph)", "ωB97M-V": 2.05, "PBE0-D3(BJ)": 2.09, "r²SCAN-D4": 2.12, "B2GP-PLYP-D3(BJ)": 2.13, "CCSD(T)": 1.99}, {"member": "e⁻ + Si(SiH3)Cl2 → Si(SiH3)Cl⁻ + Cl (X = SiH3, silyl)", "ωB97M-V": 1.91, "PBE0-D3(BJ)": 1.95, "r²SCAN-D4": 2.0, "B2GP-PLYP-D3(BJ)": 1.97, "CCSD(T)": 1.85}, {"member": "e⁻ + Si(SiMe3)Cl2 → Si(SiMe3)Cl⁻ + Cl (X = SiMe3, trimethylsilyl)", "ωB97M-V": 2.29, "PBE0-D3(BJ)": 2.35, "r²SCAN-D4": 2.38, "B2GP-PLYP-D3(BJ)": 2.31, "CCSD(T)": 2.16}, {"member": "e⁻ + Si(SiCl3)Cl2 → Si(SiCl3)Cl⁻ + Cl (X = SiCl3, trichlorosilyl)", "ωB97M-V": 1.1, "PBE0-D3(BJ)": 1.17, "r²SCAN-D4": 1.23, "B2GP-PLYP-D3(BJ)": 1.16, "CCSD(T)": 1.06}, {"member": "e⁻ + SiFCl2 → SiFCl⁻ + Cl (X = F)", "ωB97M-V": 1.94, "PBE0-D3(BJ)": 2.01, "r²SCAN-D4": 2.14, "B2GP-PLYP-D3(BJ)": 2.0, "CCSD(T)": 1.96}, {"member": "e⁻ + SiCl3 → SiCl2⁻ + Cl (X = Cl)", "ωB97M-V": 1.63, "PBE0-D3(BJ)": 1.69, "r²SCAN-D4": 1.79, "B2GP-PLYP-D3(BJ)": 1.67, "CCSD(T)": 1.61}, {"member": "e⁻ + SiCl2Br → SiClBr⁻ + Cl (X = Br)", "ωB97M-V": 1.51, "PBE0-D3(BJ)": 1.57, "r²SCAN-D4": 1.67, "B2GP-PLYP-D3(BJ)": 1.55, "CCSD(T)": 1.48}, {"member": "e⁻ + SiCl2I → SiClI⁻ + Cl (X = I)", "ωB97M-V": 1.38, "PBE0-D3(BJ)": 1.44, "r²SCAN-D4": 1.52, "B2GP-PLYP-D3(BJ)": 1.42, "CCSD(T)": 1.33}, {"member": "e⁻ + SiCl2(NCO) → SiCl(NCO)⁻ + Cl (X = NCO, isocyanato)", "ωB97M-V": 1.65, "PBE0-D3(BJ)": 1.71, "r²SCAN-D4": 1.81, "B2GP-PLYP-D3(BJ)": 1.68, "CCSD(T)": 1.6}, {"member": "e⁻ + SiCl2(NH2) → SiCl(NH2)⁻ + Cl (X = NH2, amido)", "ωB97M-V": 2.51, "PBE0-D3(BJ)": 2.58, "r²SCAN-D4": 2.68, "B2GP-PLYP-D3(BJ)": 2.55, "CCSD(T)": 2.48}, {"member": "e⁻ + SiCl2(NHtBu) → SiCl(NHtBu)⁻ + Cl (X = NHtBu, tert-butylamido)", "ωB97M-V": 2.48, "PBE0-D3(BJ)": 2.56, "r²SCAN-D4": 2.62, "B2GP-PLYP-D3(BJ)": 2.53, "CCSD(T)": 2.44}, {"member": "e⁻ + SiCl2(NMe2) → SiCl(NMe2)⁻ + Cl (X = NMe2, dimethylamido)", "ωB97M-V": 2.44, "PBE0-D3(BJ)": 2.51, "r²SCAN-D4": 2.58, "B2GP-PLYP-D3(BJ)": 2.48, "CCSD(T)": 2.41}, {"member": "e⁻ + SiCl2(NEtMe) → SiCl(NEtMe)⁻ + Cl (X = NEtMe, ethylmethylamido)", "ωB97M-V": 2.45, "PBE0-D3(BJ)": 2.51, "r²SCAN-D4": 2.59, "B2GP-PLYP-D3(BJ)": 2.5, "CCSD(T)": 2.42}, {"member": "e⁻ + SiCl2(NEt2) → SiCl(NEt2)⁻ + Cl (X = NEt2, diethylamido)", "ωB97M-V": 2.47, "PBE0-D3(BJ)": 2.53, "r²SCAN-D4": 2.6, "B2GP-PLYP-D3(BJ)": 2.52, "CCSD(T)": 2.43}, {"member": "e⁻ + SiCl2(OH) → SiCl(OH)⁻ + Cl (X = OH, hydroxo)", "ωB97M-V": 2.24, "PBE0-D3(BJ)": 2.32, "r²SCAN-D4": 2.44, "B2GP-PLYP-D3(BJ)": 2.3, "CCSD(T)": 2.24}, {"member": "e⁻ + SiCl2(OMe) → SiCl(OMe)⁻ + Cl (X = OMe, methoxo)", "ωB97M-V": 2.23, "PBE0-D3(BJ)": 2.3, "r²SCAN-D4": 2.4, "B2GP-PLYP-D3(BJ)": 2.29, "CCSD(T)": 2.23}, {"member": "e⁻ + SiCl2(OEt) → SiCl(OEt)⁻ + Cl (X = OEt, ethoxo)", "ωB97M-V": 2.24, "PBE0-D3(BJ)": 2.31, "r²SCAN-D4": 2.41, "B2GP-PLYP-D3(BJ)": 2.29, "CCSD(T)": 2.22}, {"member": "e⁻ + SiCl2(OiPr) → SiCl(OiPr)⁻ + Cl (X = OiPr, isopropoxo)", "ωB97M-V": 2.24, "PBE0-D3(BJ)": 2.31, "r²SCAN-D4": 2.42, "B2GP-PLYP-D3(BJ)": 2.3, "CCSD(T)": 2.22}, {"member": "e⁻ + SiCl2(OtBu) → SiCl(OtBu)⁻ + Cl (X = OtBu, tert-butoxo)", "ωB97M-V": 2.31, "PBE0-D3(BJ)": 2.39, "r²SCAN-D4": 2.49, "B2GP-PLYP-D3(BJ)": 2.38, "CCSD(T)": 2.3}, {"member": "e⁻ + SiCl2(OSiH3) → SiCl(OSiH3)⁻ + Cl (X = OSiH3, siloxo)", "ωB97M-V": 2.04, "PBE0-D3(BJ)": 2.13, "r²SCAN-D4": 2.22, "B2GP-PLYP-D3(BJ)": 2.13, "CCSD(T)": 2.05}, {"member": "e⁻ + SiCl2(OSiMe3) → SiCl(OSiMe3)⁻ + Cl (X = OSiMe3, trimethylsiloxo)", "ωB97M-V": 2.22, "PBE0-D3(BJ)": 2.32, "r²SCAN-D4": 2.41, "B2GP-PLYP-D3(BJ)": 2.29, "CCSD(T)": 2.2}, {"member": "e⁻ + SiCl2(SH) → SiCl(SH)⁻ + Cl (X = SH, sulfanyl)", "ωB97M-V": 1.85, "PBE0-D3(BJ)": 1.9, "r²SCAN-D4": 1.98, "B2GP-PLYP-D3(BJ)": 1.88, "CCSD(T)": 1.8}, {"member": "e⁻ + SiCl2(SMe) → SiCl(SMe)⁻ + Cl (X = SMe, methanethiolato)", "ωB97M-V": 1.91, "PBE0-D3(BJ)": 1.97, "r²SCAN-D4": 2.05, "B2GP-PLYP-D3(BJ)": 1.95, "CCSD(T)": 1.85}], "agreement": {"margin": 0.05, "all methods": {"on_each_member's_sign": {"agree": 34, "disagree": 0}, "on_each_pair's_order": {"agree": 459, "disagree": 1, "too_close_to_tell": 101}}, "PBE0-D3(BJ) against ωB97M-V": {"on_each_member's_sign": {"agree": 34, "disagree": 0}, "on_each_pair's_order": {"agree": 470, "disagree": 0, "too_close_to_tell": 91}, "mean_difference": 0.0638, "mean_absolute_difference_as_percent_of_the_mean_size": 3.0, "mean_absolute_difference_in_changes_between_members_as_percent_of_their_mean_size": 4.0}, "r²SCAN-D4 against ωB97M-V": {"on_each_member's_sign": {"agree": 34, "disagree": 0}, "on_each_pair's_order": {"agree": 468, "disagree": 0, "too_close_to_tell": 93}, "mean_difference": 0.139, "mean_absolute_difference_as_percent_of_the_mean_size": 6.5, "mean_absolute_difference_in_changes_between_members_as_percent_of_their_mean_size": 9.8}, "B2GP-PLYP-D3(BJ) against ωB97M-V": {"on_each_member's_sign": {"agree": 34, "disagree": 0}, "on_each_pair's_order": {"agree": 470, "disagree": 0, "too_close_to_tell": 91}, "mean_difference": 0.0456, "mean_absolute_difference_as_percent_of_the_mean_size": 2.1, "mean_absolute_difference_in_changes_between_members_as_percent_of_their_mean_size": 4.9}, "CCSD(T) against ωB97M-V": {"on_each_member's_sign": {"agree": 34, "disagree": 0}, "on_each_pair's_order": {"agree": 465, "disagree": 1, "too_close_to_tell": 95}, "mean_difference": -0.0421, "mean_absolute_difference_as_percent_of_the_mean_size": 2.1, "mean_absolute_difference_in_changes_between_members_as_percent_of_their_mean_size": 8.0}}}]}